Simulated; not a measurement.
{"formula": "Ca2BiFeO6", "space_group": "C2/m", "property": "surface energy and band edges", "of": {"face": "(1 1 0)", "terminations": ["O, with CaO at 0.27 Å, O at 0.57 Å and Fe at 1.41 Å beneath it as cut", "Bi, with O at 0.89 Å beneath it as cut"]}, "method": {"name": "r²SCAN+U (U = 2.5 eV on Fe) on a slab", "program": "dft"}, "notes": ["The cut breaks 14.7 Ca–O (2.41 to 2.91 Å) and 11.0 Bi–O (2.09 to 2.10 Å) bonds per nm², for the two new faces together.", "The slab's two sides differ, so its energy and stress are their means, and any pair of numbers is in the order of the terminations.", "With a U, the d or f electrons at a face may have several states, and no other was sought.", "The slab is bare and stoichiometric. A learned potential (PET-OMat) chose its cut.", "The values leave out spin–orbit coupling.", "The remaining notes are on the crystal's structure and ground state.", "In our tests on oxides, the gap in r²SCAN with a U missed measured ones by 0.5 eV on average, and was about as often too wide as too narrow.", "r²SCAN+U can choose the wrong magnetic order, or give one to a crystal that really has none."], "caution": "Some of these results are doubtful; see the notes after them.", "structure": {"cell": {"a": 9.647, "b": 5.623, "c": 5.609, "beta": 124.72}, "sites": [["Ca", "4i", 0.2482, 0, 0.7254], ["Bi", "2a", 0, 0, 0], ["Fe", "2d", 0, 0.5, 0.5], ["O", "4i", 0.255, 0, 0.1455], ["O", "8j", 0.0616, 0.255, 0.3178]], "relaxed_in": "r²SCAN+U (U = 2.5 eV on Fe)", "starting_structure": "a calculated one from the Alexandria database", "slab": {"atoms": 100, "thickness_A": 22.9, "surface_cell": {"a": 5.64, "b": 9.66, "gamma": 89.7}}}, "values": {"mean_surface_energy_J_per_m2": null, "ionisation_energy_eV": null, "electron_affinity_eV": null}, "ground_state": {"method": "r²SCAN+U", "program": "dft", "energy_above_hull_meV_per_atom": 19, "magnetic_order": "antiferromagnetic"}, "notes_on_the_results": {"notes": ["As cut, the slab has an electric field inside, from a polar cut or from charge that passes between its sides, and it wasn't relaxed. Another termination of this face needn't have one. Such a field tilts a slab's levels, and makes its energy depend on its thickness. So its figures are unreliable, and none is given as a value."], "on_the_method": {"known_error": "None applies, since it gives no value."}}, "run_times": {"this_property": ["The learned potential PET-OMat, first guess at the structure, which DFT may not use (20 atoms): 7 s on 4 vCPUs (AMD EPYC).", "The learned potential PET-OMat, screening and relaxations of candidate slabs, 5 runs: from 61 s (at most 96 atoms, 1 face) to 12 min (at most 200 atoms, 4 faces) on 16 vCPUs, summing to 24 min.", "r²SCAN+U relaxation in a fixed cell, 7 runs (spin-polarised, cell with vacuum): from 68 s (60 atoms, 6 k-points, 6 steps) to 5.8 min (100 atoms, 12 k-points, 9 steps) on 16 vCPUs (AMD EPYC), summing to 17 min.", "r²SCAN+U single point, 16 runs (spin-polarised): from 14 s (20 atoms, 72 k-points) to 9.6 min (100 atoms, 60 k-points, cell with vacuum) on 16 vCPUs, summing to 33 min.", "r²SCAN+U single point with band energies, 4 runs (spin-polarised): from 8 s (20 atoms, 36 k-points, bands at 1 k-point) to 7.0 min (100 atoms, 12 k-points, bands at 22 k-points, cell with vacuum) on 16 vCPUs (AMD EPYC), summing to 18 min.", "HSE06 single point with band energies (20 atoms, 36 k-points, bands at 4 k-points, spin-polarised): 40 s on 16 vCPUs (AMD EPYC).", "HSE06 single point, 2 runs (spin-polarised, cell with vacuum): 3.5 min (40 atoms, 9 k-points) and 4.2 min (60 atoms, 6 k-points) on 16 vCPUs (AMD EPYC).", "Together these used 27 vCPU-hours.", "These runs were for 5 cuts of its faces together."]}}